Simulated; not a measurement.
{"formula": "NaPtNpO6", "space_group": "P-31c", "property": "relaxed structure and formation energy", "method": {"name": "r²SCAN", "program": "dft", "known_error": "On compounds of Pa to Cm in our tests, with or without rVV10, it missed over 50 measured formation enthalpies by 0.07 to 0.08 eV per atom and 147 volumes by 2.2% on average."}, "notes": ["A learned potential took the relaxation's first steps, and DFT finished it. No distortion of lower symmetry was looked for, except any that an order of spins or orbitals brings, so the crystal may be unstable against one.", "The values with spin–orbit coupling rest on a further run, with no atom moved. All the others leave it out. With Pa to Cm we haven't tested the coupling's effect on the formation energy against measurement, and it can differ much between functionals and between programs.", "The hull is built from a list of measured and predicted phases of these elements, in the same method. Most of those were relaxed by a learned potential and then loosely by DFT, which in a few left the potential's cell as it was.", "In our tests the cohesive energies of 22 transition metals missed by 0.4 eV per atom on average, and a compound carries its elements' errors in proportion.", "In our tests the cohesive energies of Th to Cm missed by up to 1 eV per atom.", "The formation energy is relative to bcc Na, fcc Pt, α-Np and O₂ molecules.", "Our list of phases has no other structure of this formula, so none was compared.", "Neptunium has no stable isotope, so this crystal is radioactive.", "Its two gaps alone don't show whether spin–orbit coupling has inverted the bands.", "Where empty 5f levels set the gap, that in r²SCAN can be far narrower than a hybrid functional's, and we haven't tested it against measurement."], "caution": "Some of these results are doubtful; see the notes after them.", "values": {"formation_energy_eV_per_atom": -1.823, "energy_above_hull_meV_per_atom": 124, "cohesive_energy_eV_per_atom": 4.95, "band_gap_eV": 0.47, "gap_is_direct": true, "least_direct_gap_eV": 0.47, "density_g_per_cm3": 7.43, "volume_Å3_per_atom": 13.68, "magnetic_order": "none", "formation_energy_with_spin_orbit_eV_per_atom": -1.877, "band_gap_with_spin_orbit_eV": 0.37, "least_direct_gap_with_spin_orbit_eV": 0.37, "dimensions_of_bonding": 3, "is_polar": false, "nearest_neighbours_Å": {"Pt–O": 2.01, "Np–O": 2.03, "Na–O": 2.38}, "neighbours": {"Na": "6 O at 2.38 Å [NaO₆ octahedron, angles 86 to 94°]", "Pt": "6 O at 2.01 Å [PtO₆ octahedron, angles 83 to 94°]", "Np": "6 O at 2.03 Å [NpO₆ octahedron, angles 82 to 94°]", "O": "1 Pt at 2.01 Å, 1 Np at 2.03 Å and 1 Na at 2.38 Å"}, "shortest_distances_of_other_pairs_Å": {"Pt–Np": 3.05, "Na–Pt": 3.98, "Na–Np": 3.98}, "lowest_mixture_of_other_formulas": [{"formula": "Na2Np2O7", "space_group": "C2/m", "share_of_atoms": 0.611, "formation_energy_eV_per_atom": -2.841, "structure_is_by_analogy": true}, {"formula": "PtO2", "space_group": "Pnnm", "share_of_atoms": 0.333, "formation_energy_eV_per_atom": -0.625, "structure_is_from": "the Materials Project"}, {"formula": "O2", "space_group": "C2/m", "share_of_atoms": 0.056, "formation_energy_eV_per_atom": -0.028, "structure_is_from": "the Materials Project"}], "energy_above_that_mixture_meV_per_atom": 124}, "structure": {"cell": {"a": 5.276, "c": 10.217}, "sites": [["Na", "2b", 0, 0, 0], ["Pt", "2c", "1/3", "2/3", 0.25], ["Np", "2d", "2/3", "1/3", 0.25], ["O", "12i", 0.0026, 0.3558, 0.1441]], "relaxed_in": "r²SCAN", "before_relaxation": {"source": "a calculated one from the Alexandria database", "space_group": "P-31c", "cell": {"a": 5.307, "c": 10.627}, "sites": [["Na", "2b", 0, 0, 0], ["Pt", "2c", "1/3", "2/3", 0.25], ["Np", "2d", "2/3", "1/3", 0.25], ["O", "12i", 0.0007, 0.3557, 0.1454]]}}, "notes_on_the_results": {"notes": ["With a gap as narrow as this crystal's, r²SCAN can put the wrong valley lowest, as it does in Ge.", "Through its 6 O, Na shares corners with 6 Pt and 6 Np. Through its 6 O, Pt shares edges with 3 Np, and corners with 6 Na. Through its 6 O, Np shares edges with 3 Pt, and corners with 6 Na.", "No moments survive from a start with parallel spins.", "The band gap is direct, at Γ."]}, "run_times": {"relaxation_and_ground_state": ["The learned potential PET-OMat, first guess at the structure, which DFT may not use (18 atoms): 6 s on 4 vCPUs (AMD EPYC).", "r²SCAN single point, 4 runs (18 atoms): from 16 s (75 k-points) to 73 s (48 k-points, spin-polarised) on 4 vCPUs (Intel Xeon), summing to 2.6 min.", "r²SCAN single point (18 atoms, 48 k-points, spin-polarised): 21 s on 16 vCPUs (AMD EPYC).", "r²SCAN relaxation (18 atoms, 75 k-points, 6 steps): 31 s on 16 vCPUs (Intel Xeon).", "r²SCAN single point with band energies (18 atoms, 108 k-points, bands at 72 k-points): 6 s on 16 vCPUs (AMD EPYC).", "r²SCAN single point with band energies (18 atoms, 108 k-points, bands at 3 k-points): 22 s on 4 vCPUs (Intel Xeon).", "r²SCAN+SOC single point with band energies, 2 runs (18 atoms, 75 k-points): 21 s (bands at 9 k-points) and 4.2 min (with a search for the band edges over many further k-points) on 16 vCPUs.", "Together these used 1.7 vCPU-hours."]}}